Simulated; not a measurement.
{"formula": "BaIF", "space_group": "P4/nmm", "property": "refractive index and optical absorption", "method": {"name": "r²SCAN with spin–orbit coupling, by independent particles, with the shift that would give HSE06's gap without the coupling, and without excitons, local fields or phonons", "program": "dft", "known_error": "In our tests it missed 15 measured gaps of compounds of Tl, Pb or Bi by 0.4 eV on average, mostly too low, and eight refractive indices were 4% too high."}, "notes": ["Each transition is smeared by 0.1 eV, which limits how well an onset is placed.", "The onsets rest on HSE06's gap, which is too narrow in such halides, and leave out excitons, which lower a real edge and so take back part of that error. In our tests on five, that gap lay from 1.5 eV under the measured edge of absorption to 0.3 above it.", "The remaining notes are on the crystal's structure and ground state.", "The gap of a halide in r²SCAN+rVV10 is typically 25 to 35% too narrow, by our tests.", "With spin–orbit coupling a gap in r²SCAN+rVV10 is usually too narrow, so it needn't be nearer the real one than the gap without."], "values": {"refractive_index_at_long_wavelengths": 1.9, "electronic_permittivity": 3.63, "refractive_index_at_589_nm": 1.95, "refractive_index_at_589_nm_by_polarisation": {"across c": 1.95, "along c": 1.93}, "birefringence_at_long_wavelengths": 0.019, "birefringence_at_589_nm": 0.02, "abbe_number": 30, "onset_of_direct_absorption_at_1_per_μm_eV": 5.4, "onset_above_band_gap_eV": 0.75, "onset_of_direct_absorption_at_10_per_μm_eV": 5.98, "direct_absorption_at_589_nm_per_μm": 0, "efficiency_of_an_ideal_solar_cell_0.5_μm_thick_by_direct_absorption_percent": 0.0}, "structure": {"origin_choice": 2, "cell": {"a": 4.656, "c": 7.885}, "sites": [["Ba", "2c", 0.25, 0.25, 0.1692], ["I", "2c", 0.25, 0.25, 0.6528], ["F", "2a", 0.75, 0.25, 0]], "relaxed_in": "r²SCAN+rVV10", "starting_structure": "a measured one from the Crystallography Open Database"}, "ground_state": {"method": "r²SCAN+rVV10", "program": "dft", "energy_above_hull_meV_per_atom": 0, "magnetic_order": "none"}, "notes_on_the_results": {"notes": ["Every transition is moved up by 0.53 eV, which without the coupling would make the least direct gap 4.98 eV, as in HSE06. The coupling narrows r²SCAN's least direct gap by 0.34 eV, to 4.12 eV, which the shift makes 4.65 eV. It narrows r²SCAN's band gap by 0.34 eV, and the same change turns the 4.98 eV in HSE06 into 4.65 eV.", "Direct absorption that is under 1 per μm, but can still matter in a thick piece, begins at the least direct gap of 4.65 eV.", "Some polarisation reaches 1 per μm at 5.23 eV, and at 5.86 eV all of them do, a spread of 0.63 eV. By axis, it is first reached at 5.23 eV across c and 5.86 eV along c.", "Up to 12 eV, the mean ε₂, smoothed, has peaks of 8.8 at 7.0 eV and 3.8 at 9.8 eV.", "Without the coupling, by the same functional and shift, absorption would reach 1 per μm at 5.51 eV, which is 0.53 eV above its band gap of 4.98 eV; the spread between polarisations would be 0.65 eV; the index at 589 nm would be 1.94; the Abbe number would be 30.7; a film's efficiency would be 0.0%."]}, "run_times": {"this_property": ["r²SCAN single point, 2 runs (6 atoms): 4 s (216 k-points) and 6 s (75 k-points) on 4 vCPUs (AMD EPYC).", "r²SCAN single point with band energies, 2 runs (6 atoms, 75 k-points): 5 s (bands at 58 k-points) and 5 s (bands at 3 k-points) on 4 vCPUs (AMD EPYC).", "HSE06 single point (6 atoms, 32 k-points): 9 s on 16 vCPUs (AMD EPYC).", "r²SCAN+SOC single point with band energies (6 atoms, 75 k-points, with a search for the band edges over many further k-points): 6 s on 16 vCPUs (AMD EPYC).", "r²SCAN+SOC single point with independent-particle optics (6 atoms, 108 k-points, 13,500-point k-mesh for the optics, 82 empty bands): 14 min on 32 vCPUs (AMD EPYC).", "r²SCAN single point with independent-particle optics (6 atoms, 108 k-points, 13,500-point k-mesh for the optics, 41 empty bands): 96 s on 16 vCPUs (AMD EPYC).", "r²SCAN single point with independent-particle optics (6 atoms, 100 k-points, 41 empty bands): 85 s on 4 vCPUs (AMD EPYC).", "Together these used 7.8 vCPU-hours."]}}